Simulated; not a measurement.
{"material": "Fm-3m LaS(100) on Pnma Ru₂Si(001)", "family": "joints between two conductors", "design": {"substrate": "Ru2Si", "film": "LaS", "fit": 1}, "method": "One abrupt interface between two stoichiometric slabs in vacuum, at 0 K, with the film strained to the substrate. Indices are on the axes of each space group's standard setting. Each crystal was relaxed beforehand in r²SCAN+rVV10 in VASP. The learned potential PET-MAD ranked its faces and endings, and with D3 chose the arrangement, and but for magnetic metals and some other magnets set the film's thinning and inner displacements and each slab's far face, which DFT holds as they are. r²SCAN+rVV10 in our DFT code (PAW, 480 eV, dipole correction) relaxed up to 6 Å on each side of the interface, and the same atoms of each slab alone, for up to three pairs of endings. The values are those of the pair with the highest work of separation less the cost of its two cuts, which is the potential's less what the bare slabs gain in DFT.", "check_against_measurements": {"summary": "The works were compared with published values for 30 pairs. The 6 pairs of solid elements, whose values rest on estimated surface energies, were 0.27 J/m² off (root mean square), but the 24 of a metal on a carbide, nitride or boride, mostly measured as liquid drops and then raised by 28% (the median by which the solid metals' calculated surface energies exceed their liquids' measured surface tensions), were 1.3 J/m² too high on average, and their differences hardly beat predicting none (1.15 against 1.26 J/m²). The work functions of 41 faces, nearly all of elements, were 0.31 eV off, and 0.11 eV too low on average. Works between other compounds, and the distance, are unchecked. About a fifth of the library was added after this comparison: most of its magnets, ordered alloys and semimetals, every crystal of over 24 atoms, and those with Pr, Nd or a noble gas.", "properties": {"work of separation": {"bar": "missed, with an error in a change of 1.18 J/m², against a bar of 0.45 and 1.44 for predicting no change", "least_change_taken_as_resolved": "1.45 J/m²"}, "contact potential": {"bar": "missed, with an error in a change of 0.41 eV, against a bar of 0.30 and 0.82 for predicting no change", "least_change_taken_as_resolved": "0.45 eV"}}}, "warnings": ["Nothing tests how far the two crystals would react in time, or whether this interface could be grown. Other faces, endings or oxygen contents can give very different values."], "substrate": {"formula": "Ru2Si", "space_group": "Pnma", "lattice_lengths_A": [5.26, 4.004, 7.383], "face": "(001)", "cells_in_the_ending": 1, "outer_planes_before_relaxing": "RuSi, Ru at 1.1 Å, Ru at 1.6 Å, RuSi at 2.6 Å", "on_the_relaxed_bare_face": "each element's outermost atom lies at a depth of 0.0 Å for Ru and 0.1 Å for Si", "bare_work_function_eV": 4.71}, "film": {"formula": "LaS", "space_group": "Fm-3m", "lattice_lengths_A": [5.866, 5.866, 5.866], "face": "(100)", "cells_in_the_ending": 1, "outer_planes_before_relaxing": "LaS, LaS at 2.9 Å", "on_the_relaxed_bare_face": "each element's outermost atom lies at a depth of 0.0 Å for S and 0.3 Å for La", "note": "The lattice lengths are the unstrained crystal's, and the bare levels the strained film's.", "bare_work_function_eV": 2.09}, "fit": "4 cells of LaS(100) on 3 of Ru₂Si(001), with [011] along [010], in 63.2 Å² and 104 atoms; the film is strained by −3.5% and −4.9% in the plane and +1.1% along its normal", "values": {"work_of_separation_J_per_m2": 2.44, "shortest_distance_across_A": 2.41, "contact_potential_eV": -2.62}, "standard_errors": {}, "definitions": {"work_of_separation_J_per_m2": "The energy to part the interface into two relaxed slabs, with the film still strained.", "shortest_distance_across_A": "The shortest distance between an atom of the substrate and one of the film.", "contact_potential_eV": "The film's work function less the substrate's, on the bare faces that join."}, "search": ["the learned potential PET-MAD, with D3's dispersion, relaxed 32 placings, and has a work of separation of 2.68 J/m² for this one", "Ru₂Si ends, before relaxing and in one cell of its face, in RuSi, Ru at 1.1 Å, Ru at 1.6 Å, RuSi at 2.6 Å", "LaS ends, before relaxing and in one cell of its face, in LaS, LaS at 2.9 Å"], "other_endings": [], "bonding": "shortest distance across 2.41 Å (S–Ru, the film's atom first); contacts within 1.17 times their covalent radii and 0.7 Å of both atoms' shortest: S–Ru 3.2 per nm² at 2.41–2.49 Å, La–Ru 15.8 per nm² at 2.90–3.60 Å, La–Si 9.5 per nm² at 3.12–3.39 Å", "structure": {"cell_A": [[4.004, 0.0, 0.0], [0.0, 15.781, 0.0], [0.0, 0.0, 38.4]], "symbols": "Ru Si Ru Ru Si Ru Ru Si Ru Ru Si Ru Ru Si Ru Ru Si Ru Ru Si Ru Ru Si Ru Ru Si Ru Ru Si Ru Ru Si Ru Ru Si Ru Ru Si Ru Ru Si Ru Ru Si Ru Ru Si Ru Ru Si Ru Ru Si Ru Ru Si Ru Ru Si Ru Ru Si Ru Ru Si Ru Ru Si Ru Ru Si Ru La S La S La S La S La S La S La S La S La S La S La S La S La S La S La S La S", "substrate_atoms": 72, "positions_from_the_learned_potential_A": [[3.0, 4.01, 6.71], [3.0, 1.54, 6.83], [1.0, 5.18, 7.49], [1.0, 2.48, 7.99], [3.0, 3.62, 8.99], [3.0, 0.87, 9.17], [1.0, 4.38, 10.05], [1.0, 1.58, 10.34], [3.0, 2.71, 11.22], [3.0, 0.07, 11.74], [1.0, 4.21, 12.59], [1.0, 1.75, 12.83], [3.0, 3.51, 13.8], [3.0, 1.05, 14.03], [1.0, 5.19, 14.88], [1.0, 2.52, 15.44], [3.0, 3.63, 16.28], [3.0, 0.91, 16.57], [1.0, 4.37, 17.42], [1.0, 1.55, 17.83], [3.0, 2.71, 18.63], [3.0, 0.04, 19.26], [1.0, 4.22, 19.74], [1.01, 1.94, 20.32], [3.0, 9.27, 6.71], [3.0, 6.8, 6.83], [1.0, 10.44, 7.49], [1.0, 7.74, 7.99], [3.0, 8.88, 8.99], [3.0, 6.13, 9.17], [1.0, 9.64, 10.05], [1.0, 6.84, 10.34], [3.0, 7.97, 11.22], [3.0, 5.33, 11.74], [1.0, 9.47, 12.59], [1.0, 7.01, 12.83], [3.0, 8.77, 13.8], [3.0, 6.31, 14.03], [1.0, 10.45, 14.88], [1.0, 7.8, 15.45], [3.0, 8.94, 16.27], [3.0, 6.1, 16.5], [1.0, 9.71, 17.44], [1.0, 6.81, 17.74], [3.0, 7.95, 18.57], [3.0, 5.37, 19.1], [1.0, 9.12, 19.68], [1.0, 6.8, 20.28], [3.0, 14.53, 6.71], [3.0, 12.06, 6.83], [1.0, 15.7, 7.49], [1.0, 13.0, 7.99], [3.0, 14.15, 8.99], [3.0, 11.39, 9.17], [1.0, 14.9, 10.05], [1.0, 12.1, 10.34], [3.0, 13.23, 11.22], [3.0, 10.59, 11.74], [1.0, 14.73, 12.59], [1.0, 12.27, 12.83], [3.0, 14.03, 13.8], [3.0, 11.57, 14.03], [1.0, 15.71, 14.88], [1.0, 13.09, 15.4], [3.01, 14.24, 16.27], [3.0, 11.38, 16.51], [1.0, 14.92, 17.47], [1.0, 12.2, 17.6], [3.0, 13.23, 18.56], [3.0, 10.54, 19.18], [1.0, 14.4, 19.78], [1.0, 11.85, 19.94], [1.0, 2.65, 31.4], [3.0, 4.62, 31.69], [3.0, 4.62, 28.56], [1.0, 2.65, 28.56], [0.99, 2.65, 25.57], [3.0, 4.62, 25.49], [2.99, 4.58, 22.07], [0.99, 2.58, 22.7], [1.0, 14.48, 31.4], [3.0, 0.68, 31.69], [3.0, 0.67, 28.56], [1.0, 14.48, 28.56], [1.0, 14.49, 25.67], [3.0, 0.68, 25.55], [2.99, 0.62, 22.16], [0.99, 14.47, 22.9], [1.0, 10.54, 31.4], [3.0, 12.51, 31.69], [3.0, 12.51, 28.56], [1.0, 10.54, 28.56], [0.99, 10.54, 25.59], [3.0, 12.51, 25.57], [2.99, 12.6, 21.92], [0.99, 10.61, 22.76], [1.0, 6.59, 31.4], [3.0, 8.57, 31.69], [3.0, 8.56, 28.56], [1.0, 6.59, 28.56], [1.0, 6.59, 25.55], [3.0, 8.56, 25.5], [3.0, 8.62, 22.01], [0.99, 6.6, 22.67]], "relaxed_positions_A": [[3.0, 4.01, 6.71], [3.0, 1.54, 6.83], [1.0, 5.18, 7.49], [1.0, 2.48, 7.99], [3.0, 3.62, 8.99], [3.0, 0.87, 9.17], [1.0, 4.38, 10.05], [1.0, 1.58, 10.34], [3.0, 2.71, 11.22], [3.0, 0.07, 11.74], [1.0, 4.21, 12.59], [1.0, 1.75, 12.83], [3.0, 3.51, 13.8], [3.0, 1.05, 14.03], [1.0, 5.19, 14.88], [1.0, 2.53, 15.43], [3.0, 3.62, 16.29], [3.0, 0.94, 16.63], [1.0, 4.37, 17.41], [1.0, 1.53, 17.88], [3.0, 2.74, 18.68], [3.0, -0.02, 19.3], [1.0, 4.25, 19.77], [1.0, 1.96, 20.33], [3.0, 9.27, 6.71], [3.0, 6.8, 6.83], [1.0, 10.44, 7.49], [1.0, 7.74, 7.99], [3.0, 8.88, 8.99], [3.0, 6.13, 9.17], [1.0, 9.64, 10.05], [1.0, 6.84, 10.34], [3.0, 7.97, 11.22], [3.0, 5.33, 11.74], [1.0, 9.47, 12.59], [1.0, 7.01, 12.83], [3.0, 8.77, 13.8], [3.0, 6.31, 14.03], [1.0, 10.45, 14.88], [1.0, 7.8, 15.44], [3.0, 8.88, 16.3], [3.0, 6.13, 16.54], [1.0, 9.68, 17.45], [1.0, 6.84, 17.78], [3.0, 7.98, 18.64], [3.0, 5.35, 19.03], [1.0, 9.1, 19.73], [1.0, 6.79, 20.34], [3.0, 14.53, 6.71], [3.0, 12.06, 6.83], [1.0, 15.7, 7.49], [1.0, 13.0, 7.99], [3.0, 14.15, 8.99], [3.0, 11.39, 9.17], [1.0, 14.9, 10.05], [1.0, 12.1, 10.34], [3.0, 13.23, 11.22], [3.0, 10.59, 11.74], [1.0, 14.73, 12.59], [1.0, 12.27, 12.83], [3.0, 14.03, 13.8], [3.0, 11.57, 14.03], [1.0, 15.71, 14.88], [1.0, 13.09, 15.4], [3.0, 14.27, 16.26], [3.0, 11.34, 16.53], [1.0, 14.92, 17.48], [1.0, 12.18, 17.6], [3.0, 13.21, 18.53], [3.0, 10.55, 19.11], [1.0, 14.33, 19.79], [1.0, 11.79, 19.92], [1.0, 2.64, 31.45], [3.0, 4.61, 31.74], [3.0, 4.61, 28.61], [1.0, 2.63, 28.61], [1.0, 2.63, 25.65], [3.0, 4.6, 25.5], [3.0, 4.56, 22.14], [1.0, 2.54, 22.75], [1.0, 14.47, 31.45], [3.0, 0.66, 31.74], [3.0, 0.66, 28.61], [1.0, 14.47, 28.61], [1.0, 14.47, 25.73], [3.0, 0.66, 25.58], [3.0, 0.58, 22.14], [1.0, 14.42, 22.94], [1.0, 10.53, 31.45], [3.0, 12.5, 31.74], [3.0, 12.5, 28.61], [1.0, 10.52, 28.61], [1.0, 10.53, 25.71], [3.0, 12.5, 25.61], [3.0, 12.57, 21.89], [1.0, 10.61, 22.88], [1.0, 6.58, 31.45], [3.0, 8.55, 31.74], [3.0, 8.55, 28.61], [1.0, 6.58, 28.61], [1.0, 6.58, 25.64], [3.0, 8.55, 25.52], [3.0, 8.63, 22.15], [1.0, 6.6, 22.74]], "largest_force_eV_per_A": 0.013}, "run_times": ["structure search with the learned potential PET-MAD and D3 (104 atoms): 131 s on 16 vCPUs (Intel Xeon).", "r²SCAN+rVV10 relaxation of a slab in our DFT code, 3 runs (32 to 104 atoms): 53 to 316 s each on 16 vCPUs (AMD EPYC, Intel Xeon).", "r²SCAN+rVV10 single point of a slab in our DFT code, 3 runs (32 to 104 atoms): 16 to 242 s each on 16 vCPUs (AMD EPYC, Intel Xeon)."]}